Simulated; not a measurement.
{"formula": "Sr2Pt3CuSn4", "space_group": "P-4m2", "property": "relaxed structure and formation energy", "method": {"name": "r²SCAN", "program": "our DFT code", "known_error": "On alloys and other crystals with few anions or none in our tests, it missed measured formation enthalpies by 0.05 eV per atom and volumes by 1.5% on average. Its competing phases and elements may have used any of our builds. Put on one zero, their energies agreed within 0.13 meV per atom in nine of ten, but about one magnetic run in fifty ended in another state."}, "notes": ["A learned potential took the relaxation's first steps, and DFT finished it. No distortion of lower symmetry was looked for, except any that an order of spins or orbitals brings, so the crystal may be unstable against one.", "The values with spin–orbit coupling rest on a further run, with no atom moved. All the others leave it out. In our tests on six compounds, our DFT code and VASP differed by 0.01 eV per atom on average in the coupling's effect on the formation energy.", "The hull is built from a list of measured and predicted phases of these elements, in the same method. Most of those were relaxed by a learned potential and then loosely by DFT, which in a few left the potential's cell as it was.", "In our tests the cohesive energies of 22 transition metals missed by 0.4 eV per atom on average, and a compound carries its elements' errors in proportion.", "The states at the Fermi level are averaged over about 0.1 eV.", "A label such as Pt1 counts that element's sites, in the structure's order.", "The formation energy is relative to fcc Sr (ferromagnetic in r²SCAN, unlike the real metal; the moments lower that metal by about 8 meV per Sr atom), fcc Pt, fcc Cu and grey Sn.", "Our list of phases has no other structure of this formula, so none was compared.", "r²SCAN puts grey tin, the reference for Sn, about 0.1 eV per atom too far below white tin, the metal (against the real difference in Mehl et al., arXiv:2010.07168). So a metal's formation energy can be about 0.1 eV too high for each Sn atom, as our fit to measured intermetallics also finds, with a wide scatter. That changes its energy above the hull only where elemental Sn is a competing phase."], "values": {"formation_energy_eV_per_atom": -0.739, "energy_above_hull_meV_per_atom": 17, "cohesive_energy_eV_per_atom": 4.5, "band_gap_eV": 0.0, "states_at_fermi_level_per_eV_per_atom": 0.42, "unenhanced_sommerfeld_coefficient_mJ_per_K2_per_mol_of_atoms": 0.98, "density_g_per_cm3": 9.39, "volume_Å3_per_atom": 22.97, "magnetic_order": "none", "formation_energy_with_spin_orbit_eV_per_atom": -0.718, "band_gap_with_spin_orbit_eV": 0.0, "states_at_fermi_level_with_spin_orbit_per_eV_per_atom": 0.42, "dimensions_of_bonding": 3, "is_polar": false, "nearest_neighbours_Å": {"Cu–Sn": 2.66, "Pt–Sn": 2.66, "Sr–Pt": 3.48}, "neighbours": {"Sr": "6 Pt (2 at 3.48 and 4 at 3.56 Å), 2 Cu at 3.48 Å and 8 Sn (4 at 3.52 and 4 at 3.59 Å) [1 more Sn at 3.90 Å]", "Pt1": "4 Sn at 2.66 Å, 4 Cu at 3.28 Å and 4 Sr at 3.48 Å", "Pt2": "5 Sn (1 at 2.66 and 4 at 2.69 Å) and 4 Sr at 3.56 Å", "Cu": "4 Sn at 2.66 Å, 4 Pt at 3.28 Å and 4 Sr at 3.48 Å", "Sn1 and Sn2": "4 Pt at 2.69 Å, 4 Sn at 3.28 Å and 4 Sr at 3.59 Å [distorted cuboctahedron]", "Sn3": "3 Pt at 2.66 Å, 2 Cu at 2.66 Å and 4 Sr at 3.52 Å [1 more Sr at 3.90 Å]"}, "lowest_mixture_of_other_formulas": [{"formula": "Sr6Pt11Sn12", "space_group": "Ibam", "share_of_atoms": 0.58, "formation_energy_eV_per_atom": -0.857, "structure_is_from": "the Materials Project"}, {"formula": "SrPtSn2", "space_group": "Cmcm", "share_of_atoms": 0.32, "formation_energy_eV_per_atom": -0.806, "structure_is_by_analogy": true}, {"formula": "Cu", "share_of_atoms": 0.1}], "energy_above_that_mixture_meV_per_atom": 17}, "structure": {"cell": {"a": 4.638, "c": 10.674}, "sites": [["Sr", "2g", 0, 0.5, 0.2431], ["Pt", "1a", 0, 0, 0], ["Pt", "2g", 0, 0.5, 0.6281], ["Cu", "1b", 0.5, 0.5, 0], ["Sn", "1c", 0.5, 0.5, 0.5], ["Sn", "1d", 0, 0, 0.5], ["Sn", "2g", 0, 0.5, 0.8777]], "relaxed_in": "r²SCAN", "before_relaxation": {"source": "a calculated one from the Alexandria database", "space_group": "P-4m2", "cell": {"a": 4.648, "c": 10.921}, "sites": [["Sr", "2g", 0, 0.5, 0.243], ["Pt", "1a", 0, 0, 0], ["Pt", "2g", 0, 0.5, 0.6304], ["Cu", "1b", 0.5, 0.5, 0], ["Sn", "1c", 0.5, 0.5, 0.5], ["Sn", "1d", 0, 0, 0.5], ["Sn", "2g", 0, 0.5, 0.8767]]}}, "notes_on_the_results": {"notes": ["No lower state came from starting with parallel or opposed spins."]}, "run_times": {"relaxation_and_ground_state": ["The learned potential PET-MAD, first guess at the structure, which DFT may not use (10 atoms): 11 s on 4 vCPUs (AMD EPYC).", "Our DFT code, r²SCAN single point, 8 runs (10 atoms): from 20 s (75 k-points, spin-polarised) to 71 s (144 k-points, spin-polarised, light settings) on 4 vCPUs (Intel Xeon), summing to 5.3 min.", "Our DFT code, r²SCAN single point, 3 runs (20 atoms, 72 k-points, spin-polarised, light settings): 28 to 66 s each on 16 vCPUs (Intel Xeon), summing to 2.3 min.", "Our DFT code, r²SCAN relaxation (10 atoms, 192 k-points, 5 steps): 15 s on 16 vCPUs (Intel Xeon).", "Our DFT code, r²SCAN single point with band energies (10 atoms, 196 k-points, bands at 111 k-points): 27 s on 16 vCPUs (Intel Xeon).", "Our DFT code, r²SCAN single point with density of states (10 atoms, 147 k-points, 1,176-point k-mesh for the density of states): 24 s on 16 vCPUs (Intel Xeon).", "Our DFT code, r²SCAN+SOC single point with density of states (10 atoms, 147 k-points, 1,176-point k-mesh for the density of states): 65 s on 16 vCPUs (Intel Xeon).", "Together these used 93 vCPU-minutes."]}}